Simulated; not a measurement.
{"material": "amorphous SiO₂/largely crystalline HfO₂ with an oxide layer of 75% Pa and 25% B", "family": "dipole layers between amorphous silica and largely crystalline hafnia", "design": {"dopant": "B", "codopant": "Pa", "share": 75}, "added_cations_1e14_per_cm2": {"B": 1.81, "Pa": 5.44}, "method": "Learned potentials made this structure. NEP89 quenched the two films, and PET-MAD relaxed them, and then, with every mass set to 25 u, melted the middle of the stack at 5000 K, held it at 3200 K for 4.5 ps, cooled it to 1400 K in 9 ps and then to 100 K, and relaxed it. r²SCAN at 500 eV (PAW, Γ point, dipole correction) then relaxed it for up to 12 steps, towards 0.12 eV/Å. Atoms tagged 0 stayed where the potentials put them, and those tagged 2 moved as one body. The undoped stacks' and crystalline oxides' values were calculated beforehand in the DFT code, with the same PAW files. A threshold shift is the vacuum step of a blank, which is the same stack with a layer of HfO₂, less this stack's.", "check_against_measurements": "This method missed its check: for six elements, differences between mean shifts were 0.32 V off, where 0.25 was allowed and predicting no change gives 0.44. That supports a large change's direction, and not its size. The other quantities are unchecked. No measured shift was compared for B. No measured shift was compared for Pa.", "limits": "There is no silicon channel, gate metal or fixed charge, and the layer was put at the interface by hand. The potentials have no explicit long-range electrostatics. PET-MAD's energies favour large dipoles more than r²SCAN's do, so it probably exaggerates differences between layers. The slab's free faces can set its gap. The melt's height is fixed by an assumed volume for each oxide, which the added thickness mostly repeats.", "note": "This is one small glass. Its step scatters from glass to glass by 0.6 to 1.2 V, depending on the layer, so only the mean of many is a prediction. A state's shares are as the DFT code divides it among the atoms, and another division would give other shares.", "zero_of_the_shifts": "The blank only adds HfO₂ to HfO₂, which should shift nothing, yet its vacuum step lies 0.26 ± 0.05 V from that of the stack with no layer, for an unknown cause. So the zero of these shifts is unsure by about that much, and those from the blank were mostly more negative than the measured ones. This layer's mean shift is negative from the blank and positive from the stack with no layer, so the calculation doesn't show which way it moves a threshold.", "threshold_shift_of_all_cells_V": {"mean": -0.244, "standard_error": 0.064, "cells": 126, "mean_from_the_stack_with_no_layer": 0.022}, "r2SCAN": {"vacuum_step_hafnia_less_silica_eV": -1.985, "slab_gap_eV": 2.564, "highest_filled_state_shares": {"Si": 0.01, "O": 0.75, "Hf": 0.01, "Pa": 0.23, "B": 0.0}, "lowest_empty_state_shares": {"Si": 0.0, "O": 0.1, "Hf": 0.0, "Pa": 0.89, "B": 0.0}, "threshold_shift_V": 0.01, "largest_force_left_eV_per_angstrom": 0.687, "dopants": {"B": {"effective_coordination_number": 3.47, "oxygen_bond_angstrom": 1.427, "share_of_its_oxygens_on_Si": 0.14, "share_of_its_oxygens_on_Hf": 0.57}, "Pa": {"effective_coordination_number": 4.82, "oxygen_bond_angstrom": 2.154, "share_of_its_oxygens_on_Si": 0.24, "share_of_its_oxygens_on_Hf": 0.56}}, "Si_O_Si_bridges": 43, "oxygens_on_one_Si": 10, "O_O_bonds": 0}, "structure_from_the_learned_potentials": {"cell_angstrom": [10.5, 10.5, 30.0], "elements": "Si Si O O O Si O Si Si O O Si O O Si O O O O O O Si O O Si Si Si Si O O O Si O O O O Si O Si O O O O O Si O O O Si O O Si O Si O O Si O O O Si O Si O O O O O Si O Si O O O O Hf O Hf O Hf O O Hf O Hf Hf O O Hf O O O Hf O Hf O Hf O O O Hf O Hf O Hf Hf O Hf O O O O O O O O O O O O Hf O O O O Hf Hf O O Hf O O O Hf Hf Hf O Hf O O Hf O O O O O O O O Pa O Pa O O Pa O O O Pa O O O Pa Pa O B B O O O", "tags": "01101100010001111011011010111101100111011111110010010011101000001100010021211111222212222112121221111122111221211121212122121212122221222111221111111111111111111111111111", "positions_angstrom": [[5.265, 9.789, 6.461], [7.482, 5.808, 9.538], [7.173, 6.26, 13.053], [4.364, 3.748, 6.866], [8.553, 5.268, 10.619], [1.439, 5.522, 12.664], [2.082, 4.79, 7.517], [4.171, 7.804, 8.474], [0.012, 1.104, 7.188], [1.816, 8.904, 11.377], [4.382, 6.175, 8.194], [0.307, 8.926, 6.196], [2.952, 1.602, 7.671], [7.767, 2.29, 12.972], [8.84, 9.279, 11.349], [7.01, 4.671, 15.355], [1.444, 9.598, 13.973], [5.263, 8.869, 7.839], [9.617, 2.916, 11.157], [8.748, 0.4, 11.199], [6.665, 4.502, 8.987], [4.902, 8.225, 14.343], [1.798, 2.923, 9.426], [0.81, 10.486, 6.3], [8.336, 1.947, 11.488], [8.231, 9.89, 6.433], [1.005, 8.602, 12.744], [6.553, 7.367, 12.008], [2.974, 5.279, 12.201], [1.095, 0.377, 16.399], [0.596, 0.721, 8.686], [6.304, 5.612, 14.289], [0.959, 4.565, 13.868], [3.448, 6.298, 5.825], [4.139, 8.991, 5.535], [5.509, 9.709, 14.61], [3.182, 9.552, 10.845], [5.048, 3.979, 11.02], [2.056, 1.378, 9.004], [1.245, 7.05, 13.139], [9.238, 8.447, 9.994], [7.413, 8.717, 11.862], [6.486, 6.746, 10.47], [3.906, 10.21, 12.155], [9.911, 4.403, 10.558], [3.424, 8.304, 14.984], [1.498, 8.148, 5.405], [10.365, 4.466, 8.993], [0.844, 3.221, 14.749], [6.758, 9.815, 5.775], [2.825, 8.132, 7.616], [6.016, 3.32, 9.894], [8.307, 6.558, 8.286], [2.994, 7.885, 6.008], [3.95, 8.378, 9.991], [2.853, 0.388, 9.975], [4.18, 4.215, 12.376], [8.932, 0.849, 6.825], [9.962, 8.85, 12.414], [9.318, 9.075, 5.507], [3.603, 5.219, 7.086], [0.397, 2.699, 7.078], [4.455, 2.186, 7.473], [5.073, 0.924, 6.636], [3.474, 2.791, 12.738], [0.522, 5.189, 11.391], [5.297, 2.321, 8.872], [10.45, 8.149, 7.615], [1.056, 3.74, 8.186], [5.137, 7.777, 12.759], [9.045, 8.014, 8.444], [8.076, 9.159, 7.866], [2.163, 5.651, 24.535], [3.786, 6.13, 16.8], [9.159, 5.65, 24.531], [3.976, 10.355, 20.173], [8.553, 10.442, 13.983], [10.079, 3.048, 19.581], [3.656, 1.06, 15.849], [7.662, 8.658, 19.894], [9.152, 2.841, 24.591], [2.158, 0.4, 24.541], [0.41, 1.692, 24.169], [0.414, 0.438, 22.585], [8.139, 3.601, 16.656], [9.166, 9.53, 23.071], [9.164, 0.402, 24.543], [0.409, 3.165, 22.783], [3.911, 6.94, 24.167], [5.965, 4.253, 20.807], [2.01, 7.021, 20.88], [5.661, 8.09, 24.594], [7.5, 5.382, 20.111], [5.656, 0.4, 24.527], [3.926, 6.833, 20.691], [7.419, 0.433, 22.585], [2.162, 4.278, 23.064], [6.272, 7.094, 20.28], [3.888, 5.473, 19.326], [5.176, 1.81, 20.142], [5.129, 3.576, 18.966], [9.203, 4.557, 20.986], [9.156, 4.276, 23.065], [7.397, 5.687, 22.585], [0.357, 5.986, 20.558], [1.698, 8.778, 16.006], [9.037, 5.647, 16.636], [5.654, 4.28, 23.068], [2.163, 2.842, 24.592], [2.076, 3.304, 15.824], [2.161, 8.092, 24.593], [8.507, 4.046, 18.668], [1.182, 4.19, 20.433], [3.364, 0.564, 18.49], [7.416, 8.411, 22.782], [7.256, 0.139, 18.978], [5.656, 5.648, 24.546], [9.218, 9.502, 20.941], [3.899, 0.431, 22.58], [3.391, 3.276, 18.073], [5.662, 9.522, 23.064], [5.654, 2.84, 24.592], [10.134, 8.756, 15.734], [3.912, 8.407, 22.774], [7.749, 10.251, 16.66], [3.906, 1.691, 24.161], [7.02, 1.196, 20.685], [3.908, 3.155, 22.766], [5.948, 9.796, 20.938], [7.41, 6.94, 24.169], [0.414, 8.411, 22.772], [0.416, 5.688, 22.58], [7.404, 3.16, 22.772], [0.453, 9.924, 19.705], [0.414, 6.944, 24.163], [2.163, 9.528, 23.066], [3.915, 5.684, 22.583], [2.068, 1.772, 17.54], [8.985, 6.982, 19.95], [0.562, 6.07, 18.574], [7.407, 1.694, 24.163], [9.166, 8.09, 24.595], [0.807, 1.283, 19.203], [6.203, 2.588, 17.52], [1.241, 6.822, 16.267], [1.088, 1.809, 13.961], [4.129, 8.418, 19.51], [5.756, 6.989, 15.127], [7.154, 2.379, 10.496], [9.696, 0.524, 15.282], [7.433, 7.839, 18.002], [9.689, 7.354, 17.348], [5.132, 9.147, 17.186], [0.745, 3.439, 17.889], [5.416, 7.167, 17.691], [9.877, 3.07, 15.472], [7.498, 2.006, 15.309], [5.605, 1.724, 14.033], [5.815, 0.578, 16.321], [8.958, 1.516, 17.636], [8.81, 1.888, 20.559], [9.258, 9.649, 18.439], [3.363, 0.988, 13.752], [2.119, 5.072, 17.424], [6.301, 5.229, 18.3], [6.935, 2.035, 14.029], [8.363, 0.242, 17.945], [2.172, 9.818, 20.895], [1.112, 8.792, 18.141], [5.1, 4.773, 13.58]]}, "structure_after_r2SCAN": {"cell_angstrom": [10.5, 10.5, 30.0], "elements": "Si Si O O O Si O Si Si O O Si O O Si O O O O O O Si O O Si Si Si Si O O O Si O O O O Si O Si O O O O O Si O O O Si O O Si O Si O O Si O O O Si O Si O O O O O Si O Si O O O O Hf O Hf O Hf O O Hf O Hf Hf O O Hf O O O Hf O Hf O Hf O O O Hf O Hf O Hf Hf O Hf O O O O O O O O O O O O Hf O O O O Hf Hf O O Hf O O O Hf Hf Hf O Hf O O Hf O O O O O O O O Pa O Pa O O Pa O O O Pa O O O Pa Pa O B B O O O", "tags": "01101100010001111011011010111101100111011111110010010011101000001100010021211111222212222112121221111122111221211121212122121212122221222111221111111111111111111111111111", "positions_angstrom": [[5.265, 9.789, 6.461], [7.55, 5.758, 9.517], [7.416, 6.02, 12.945], [4.364, 3.748, 6.866], [8.595, 5.19, 10.614], [1.554, 5.335, 12.603], [2.082, 4.79, 7.517], [4.171, 7.804, 8.474], [0.012, 1.104, 7.188], [1.959, 8.784, 11.362], [4.382, 6.175, 8.194], [0.307, 8.926, 6.196], [2.952, 1.602, 7.671], [7.943, 2.127, 12.922], [9.038, 9.172, 11.391], [7.305, 4.367, 15.227], [1.787, 9.353, 13.953], [5.263, 8.869, 7.839], [9.763, 2.882, 11.164], [8.938, 0.295, 11.194], [6.665, 4.502, 8.987], [5.403, 7.995, 14.332], [1.804, 2.921, 9.426], [0.81, 10.486, 6.3], [8.512, 1.852, 11.43], [8.231, 9.89, 6.433], [1.218, 8.407, 12.744], [6.8, 7.215, 11.982], [3.092, 4.98, 12.246], [1.854, -0.135, 16.4], [0.596, 0.721, 8.686], [6.598, 5.34, 14.186], [0.863, 4.262, 13.611], [3.448, 6.298, 5.825], [4.139, 8.991, 5.535], [6.204, 9.377, 14.574], [3.262, 9.532, 10.812], [5.239, 3.827, 11.078], [2.056, 1.378, 9.004], [1.494, 6.854, 13.17], [9.316, 8.394, 9.987], [7.646, 8.583, 11.973], [6.602, 6.731, 10.44], [4.072, 10.121, 12.109], [9.988, 4.385, 10.563], [3.952, 8.24, 14.947], [1.498, 8.148, 5.405], [10.365, 4.466, 8.993], [1.184, 3.133, 14.743], [6.758, 9.815, 5.775], [2.825, 8.132, 7.616], [6.147, 3.237, 9.873], [8.307, 6.558, 8.286], [2.994, 7.885, 6.008], [4.032, 8.363, 9.984], [2.85, 0.376, 9.989], [4.362, 3.998, 12.422], [8.932, 0.849, 6.825], [10.172, 8.614, 12.393], [9.318, 9.075, 5.507], [3.603, 5.219, 7.086], [0.397, 2.699, 7.078], [4.455, 2.186, 7.473], [5.073, 0.924, 6.636], [3.803, 2.53, 12.843], [0.65, 5.254, 11.264], [5.297, 2.321, 8.872], [10.45, 8.149, 7.615], [1.056, 3.74, 8.186], [5.398, 7.583, 12.752], [9.045, 8.014, 8.444], [8.076, 9.159, 7.866], [3.045, 4.903, 24.443], [4.38, 5.866, 16.913], [10.041, 4.903, 24.44], [4.848, 9.67, 20.13], [9.384, 10.47, 13.925], [10.825, 2.314, 19.337], [4.231, 0.745, 15.91], [8.44, 7.992, 19.9], [10.034, 2.093, 24.499], [3.04, -0.348, 24.449], [1.292, 0.944, 24.077], [1.296, -0.309, 22.494], [8.473, 3.397, 16.58], [10.047, 8.782, 22.98], [10.046, -0.346, 24.451], [1.291, 2.417, 22.691], [4.793, 6.192, 24.075], [6.846, 3.52, 20.755], [2.823, 6.297, 20.753], [6.542, 7.342, 24.502], [8.328, 4.699, 19.999], [6.538, -0.348, 24.436], [4.749, 6.15, 20.644], [8.3, -0.315, 22.493], [3.044, 3.53, 22.972], [7.045, 6.374, 20.237], [4.709, 4.764, 19.314], [5.96, 1.147, 20.164], [5.841, 2.939, 18.982], [10.039, 3.851, 20.877], [10.038, 3.528, 22.974], [8.279, 4.939, 22.493], [1.13, 5.276, 20.445], [2.207, 8.348, 15.947], [9.402, 5.257, 16.499], [6.536, 3.532, 22.976], [3.045, 2.095, 24.5], [2.531, 3.7, 15.53], [3.043, 7.345, 24.501], [9.307, 3.438, 18.518], [1.974, 3.538, 20.124], [4.358, -0.055, 18.435], [8.297, 7.663, 22.69], [8.074, -0.476, 19.02], [6.538, 4.9, 24.454], [10.064, 8.781, 20.9], [4.781, -0.317, 22.488], [4.17, 2.705, 17.87], [6.543, 8.774, 22.972], [6.535, 2.093, 24.5], [10.659, 8.391, 15.807], [4.794, 7.659, 22.683], [8.473, 9.863, 16.675], [4.788, 0.943, 24.069], [7.851, 0.595, 20.681], [4.79, 2.407, 22.675], [6.776, 9.096, 20.884], [8.292, 6.192, 24.077], [1.296, 7.663, 22.68], [1.297, 4.94, 22.488], [8.285, 2.413, 22.681], [1.266, 9.25, 19.708], [1.296, 6.196, 24.071], [3.044, 8.781, 22.974], [4.797, 4.936, 22.492], [2.923, 1.046, 17.614], [9.729, 6.306, 19.896], [1.157, 5.408, 18.435], [8.288, 0.946, 24.071], [10.048, 7.343, 24.503], [1.702, 0.597, 19.277], [6.917, 1.955, 17.578], [1.753, 6.379, 16.23], [1.632, 1.618, 14.237], [4.978, 7.728, 19.405], [6.155, 6.7, 15.085], [7.343, 2.286, 10.393], [10.323, 0.29, 15.452], [8.104, 7.26, 17.983], [10.346, 6.835, 17.246], [5.968, 8.669, 17.103], [1.602, 2.639, 17.682], [6.132, 6.653, 17.632], [10.304, 2.81, 15.575], [7.943, 1.688, 15.286], [5.977, 1.36, 14.12], [6.453, 0.112, 16.332], [9.905, 0.799, 17.794], [9.647, 1.24, 20.508], [9.976, 8.914, 18.438], [3.742, 0.737, 13.855], [2.836, 4.494, 17.454], [7.079, 4.506, 18.176], [7.282, 1.746, 14.042], [9.137, -0.411, 17.984], [3.041, 9.096, 20.81], [1.909, 8.271, 18.095], [5.287, 4.601, 13.602]]}, "run_times": ["melt and quench of 2 cells with the learned potential PET-MAD, 64 runs (170 atoms): 2,174 to 5,826 s each on 4 vCPUs (AMD EPYC, Intel Xeon).", "r²SCAN relaxation, 128 runs (170 atoms): 224 to 2,794 s each on 16 vCPUs (AMD EPYC, Intel Xeon).", "HSE06 single point, 4 runs (170 atoms): 547 to 1,471 s each on 16 vCPUs (AMD EPYC, Intel Xeon)."]}